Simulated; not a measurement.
{"formula": "CoPt5", "space_group": "P4/mmm", "property": "magnetic ground state among collinear orders", "method": {"name": "r²SCAN", "program": "dft", "known_error": "On metals of V to Ni other than oxides and halides in our tests, it told rightly whether a magnet has a net moment or is an antiferromagnet in 82 of 96, made strong magnets' net moments 14% too large on average, and gave moments to 13 of 22 that have no magnetic order. Its competing phases and elements may have used one too. Put on one zero, their energies agreed within 0.13 meV per atom in nine of ten, but about one magnetic run in fifty ended in another state."}, "notes": ["The moments are spins alone, and a site's is that within a sphere whose radius is about 0.4 of its atom's shortest bond.", "A label such as Pt1 counts that element's sites, in the structure's order.", "The values with spin–orbit coupling rest on a further run, with no atom moved and the spins started along c. All the others leave it out.", "Moments that are too large can reverse the polarisation's sign, as they do in iron.", "r²SCAN puts the magnetic metals Cr, Fe and Co too low in energy beside many of their compounds, so one that has been made can seem unstable, most of all where that element is among its competing phases.", "In our tests r²SCAN made most magnetic metals' net moments too large, a few by over half. A weak moment can be several times too large, and even a large one may not be real."], "caution": "Some of these results are doubtful; see the notes after them.", "structure": {"cell": {"a": 2.737, "c": 11.753}, "sites": [["Co", "1a", 0, 0, 0], ["Pt", "1d", 0.5, 0.5, 0.5], ["Pt", "2g", 0, 0, 0.3277], ["Pt", "2h", 0.5, 0.5, 0.1516]], "relaxed_in": "r²SCAN", "starting_structure": "a calculated one from the Alexandria database"}, "values": {"magnetic_order": "ferromagnetic", "kind_of_order_is_decided_in_this_method": true, "net_moment_μB_per_formula_unit": 3.8, "magnetisation_T": 0.5, "site_moments_μB": {"Co": 2.27, "Pt1": 0.33, "Pt2": 0.28, "Pt3": 0.4}, "spin_polarisation_at_fermi_level_percent": -33, "with_spin_orbit": {"sizes_of_spin_moments_μB": {"Co": 2.24, "Pt": {"from": 0.22, "to": 0.36}}, "net_spin_moment_μB_per_formula_unit": 3.5}, "without_it_on_the_same_k_points": {"sizes_of_spin_moments_μB": {"Co": 2.27, "Pt": {"from": 0.28, "to": 0.4}}, "net_spin_moment_μB_per_formula_unit": 3.82}, "list_of_orders": [{"order": "parallel spins", "energy_meV_per_magnetic_atom": 0}, {"order": "spins opposed in none of the Co–Co pairs at 2.74 Å and all at 11.75 Å", "energy_meV_per_magnetic_atom": 7.5}, {"order": "spins opposed in 1/4 of the Co–Co pairs at 2.74 Å and none at 11.75 Å", "energy_meV_per_magnetic_atom": 105}, {"order": "spins opposed in 1/4 of the Co–Co pairs at 2.74 Å and all at 11.75 Å", "energy_meV_per_magnetic_atom": 114}, {"order": "spins opposed in all of the Co–Co pairs at 2.74 Å and all at 11.75 Å", "energy_meV_per_magnetic_atom": 178}]}, "ground_state": {"method": "r²SCAN", "program": "dft", "energy_above_hull_meV_per_atom": 34}, "notes_on_the_results": {"notes": ["By their coarse meshes of k-points, the list's energies can be several meV off.", "The polarisation is averaged over about 0.1 eV, and is negative since it favours the minority spin.", "This is the lowest state found from 11 collinear starts. The list's distances and energies, per Co, are from rougher runs with fewer k-points, on the structure relaxed from parallel spins. With the full k-points, and relaxed only where that promised a gain, the best other state lies 8.3 meV per Co higher. The list leaves out further states, from +134 up."]}}